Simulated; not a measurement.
{"series": "On fluorinated α-Al₂O₃(0001), with 15.3 F per nm², one Al atom takes one HCOO after another", "what_changes": "their number", "about": "These values are gathered from the members' own records, and the series may have further members that aren't given here. A pair of members is compared in the methods that have both. The methods disagree on it if two put it in opposite orders, each by more than any stated margin, and it's otherwise too close to tell if one is within that margin. Signs are counted likewise. A percentage is null where the mean size is within the margin. Agreement between methods doesn't show that they're right.", "quantities": [{"quantity": "the energy to take up the last ligand from its acid, in eV", "methods_and_checks": ["A model of a step in thermal atomic layer etching. Materials and reagents are varied systematically, so this pair needn't be a known or workable etch. Each value is the energy of its equation's right side less the left, so a large positive one is a very unfavourable step. What isn't in square brackets is a gas. Each gas is the one written molecule, though some would condense or form dimers, as those of Al and Ga do strongly. Plane-wave PAW DFT, with no zero-point terms. Learned potentials proposed the structures, r²SCAN+rVV10 converged them, and any other method is a single point on those. RPBE has no dispersion term, so can put a state that dispersion binds, as it does a large adsorbed molecule, far too high. This sort missed our check against the temperatures at which chlorosilanes and TiCl₄ begin to etch fluoride powders, which tests only an order. Over 17 cases, the energy of an atom's whole removal from one flat face in r²SCAN+rVV10 put 28 of 38 like pairs (74%) in the measured order, where the mark was 75% and chance gives 50%. Those cases rest on seven slabs, and no other ligand or sort of surface was tested. With two or more ligands on the atom, one search alone can miss a far lower form. "], "members": [{"member": "1", "note": "[surface] + HCOOH → [Al with 1 HCOO] + HF. Its own record lists a doubt.", "r²SCAN+rVV10": 0.62, "HSE06-D3(BJ)": 0.54, "rev-vdW-DF2": 0.61, "RPBE": 0.95, "ωB97M-V": 0.54}, {"member": "2", "note": "[Al with 1 HCOO] + HCOOH → [Al with 2 HCOO] + HF. Its own record lists a doubt.", "r²SCAN+rVV10": 0.69, "HSE06-D3(BJ)": 0.63, "rev-vdW-DF2": 0.69, "RPBE": 1.15, "ωB97M-V": 0.6}, {"member": "3", "note": "[Al with 2 HCOO] + HCOOH → [Al with 3 HCOO] + HF. With 3 HCOO, the Al atom has moved 1.7 Å from its site, and is already partly removed. Its own record lists a doubt.", "r²SCAN+rVV10": -0.26, "HSE06-D3(BJ)": -0.08, "rev-vdW-DF2": -0.29, "RPBE": 0.17, "ωB97M-V": -0.34}], "agreement": {"margin": 0.03, "all methods but RPBE": {"on_each_member's_sign": {"agree": 3, "disagree": 0}, "on_each_pair's_order": {"agree": 3, "disagree": 0}}, "all methods": {"on_each_member's_sign": {"agree": 2, "disagree": 1}, "on_each_pair's_order": {"agree": 3, "disagree": 0}}, "HSE06-D3(BJ) against r²SCAN+rVV10": {"on_each_member's_sign": {"agree": 3, "disagree": 0}, "on_each_pair's_order": {"agree": 3, "disagree": 0}, "mean_difference": 0.0133, "mean_absolute_difference_as_percent_of_the_mean_size": 20.4, "mean_absolute_difference_in_changes_between_members_as_percent_of_their_mean_size": 27.4}, "rev-vdW-DF2 against r²SCAN+rVV10": {"on_each_member's_sign": {"agree": 3, "disagree": 0}, "on_each_pair's_order": {"agree": 3, "disagree": 0}, "mean_difference": -0.0133, "mean_absolute_difference_as_percent_of_the_mean_size": 2.5, "mean_absolute_difference_in_changes_between_members_as_percent_of_their_mean_size": 3.2}, "ωB97M-V against r²SCAN+rVV10": {"on_each_member's_sign": {"agree": 3, "disagree": 0}, "on_each_pair's_order": {"agree": 3, "disagree": 0}, "mean_difference": -0.0833, "mean_absolute_difference_as_percent_of_the_mean_size": 15.9, "mean_absolute_difference_in_changes_between_members_as_percent_of_their_mean_size": 1.1}, "RPBE against r²SCAN+rVV10": {"on_each_member's_sign": {"agree": 2, "disagree": 1}, "on_each_pair's_order": {"agree": 3, "disagree": 0}, "mean_difference": 0.407, "mean_absolute_difference_as_percent_of_the_mean_size": 77.7, "mean_absolute_difference_in_changes_between_members_as_percent_of_their_mean_size": 13.7}}}, {"quantity": "the energy for the atom to leave with its ligands, in eV", "methods_and_checks": ["A model of a step in thermal atomic layer etching. Materials and reagents are varied systematically, so this pair needn't be a known or workable etch. Each value is the energy of its equation's right side less the left, so a large positive one is a very unfavourable step. What isn't in square brackets is a gas. Each gas is the one written molecule, though some would condense or form dimers, as those of Al and Ga do strongly. Plane-wave PAW DFT, with no zero-point terms. Learned potentials proposed the structures, r²SCAN+rVV10 converged them, and any other method is a single point on those. RPBE has no dispersion term, so can put a state that dispersion binds, as it does a large adsorbed molecule, far too high. This sort missed our check against the temperatures at which chlorosilanes and TiCl₄ begin to etch fluoride powders, which tests only an order. Over 17 cases, the energy of an atom's whole removal from one flat face in r²SCAN+rVV10 put 28 of 38 like pairs (74%) in the measured order, where the mark was 75% and chance gives 50%. Those cases rest on seven slabs, and no other ligand or sort of surface was tested. With two or more ligands on the atom, one search alone can miss a far lower form. "], "members": [{"member": "1", "note": "[Al with 1 HCOO] → [vacancy] + AlF₂(HCOO). Its own record lists a doubt.", "r²SCAN+rVV10": 3.88, "HSE06-D3(BJ)": 3.72, "rev-vdW-DF2": 3.13, "RPBE": 1.33, "ωB97M-V": 3.79}, {"member": "2", "note": "[Al with 2 HCOO] → [vacancy] + AlF(HCOO)₂. Its own record lists a doubt.", "r²SCAN+rVV10": 3.31, "HSE06-D3(BJ)": 3.22, "rev-vdW-DF2": 2.62, "RPBE": 0.46, "ωB97M-V": 3.32}, {"member": "3", "note": "[Al with 3 HCOO] → [vacancy] + Al(HCOO)₃. With 3 HCOO, the Al atom has moved 1.7 Å from its site, and is already partly removed. Its own record lists a doubt.", "r²SCAN+rVV10": 3.6, "HSE06-D3(BJ)": 3.36, "rev-vdW-DF2": 3.01, "RPBE": 0.56, "ωB97M-V": 3.68}], "agreement": {"margin": 0.03, "all methods but RPBE": {"on_each_member's_sign": {"agree": 3, "disagree": 0}, "on_each_pair's_order": {"agree": 3, "disagree": 0}}, "all methods": {"on_each_member's_sign": {"agree": 3, "disagree": 0}, "on_each_pair's_order": {"agree": 3, "disagree": 0}}, "HSE06-D3(BJ) against r²SCAN+rVV10": {"on_each_member's_sign": {"agree": 3, "disagree": 0}, "on_each_pair's_order": {"agree": 3, "disagree": 0}, "mean_difference": -0.163, "mean_absolute_difference_as_percent_of_the_mean_size": 4.5, "mean_absolute_difference_in_changes_between_members_as_percent_of_their_mean_size": 26.3}, "rev-vdW-DF2 against r²SCAN+rVV10": {"on_each_member's_sign": {"agree": 3, "disagree": 0}, "on_each_pair's_order": {"agree": 3, "disagree": 0}, "mean_difference": -0.677, "mean_absolute_difference_as_percent_of_the_mean_size": 18.8, "mean_absolute_difference_in_changes_between_members_as_percent_of_their_mean_size": 28.1}, "ωB97M-V against r²SCAN+rVV10": {"on_each_member's_sign": {"agree": 3, "disagree": 0}, "on_each_pair's_order": {"agree": 3, "disagree": 0}, "mean_difference": 0.0, "mean_absolute_difference_as_percent_of_the_mean_size": 1.7, "mean_absolute_difference_in_changes_between_members_as_percent_of_their_mean_size": 29.8}, "RPBE against r²SCAN+rVV10": {"on_each_member's_sign": {"agree": 3, "disagree": 0}, "on_each_pair's_order": {"agree": 3, "disagree": 0}, "mean_difference": -2.81, "mean_absolute_difference_as_percent_of_the_mean_size": 78.2, "mean_absolute_difference_in_changes_between_members_as_percent_of_their_mean_size": 86.0}}}, {"quantity": "the energy of the whole removal from this site, in eV", "methods_and_checks": ["A model of a step in thermal atomic layer etching. Materials and reagents are varied systematically, so this pair needn't be a known or workable etch. Each value is the energy of its equation's right side less the left, so a large positive one is a very unfavourable step. What isn't in square brackets is a gas. Each gas is the one written molecule, though some would condense or form dimers, as those of Al and Ga do strongly. Plane-wave PAW DFT, with no zero-point terms. Learned potentials proposed the structures, r²SCAN+rVV10 converged them, and any other method is a single point on those. RPBE has no dispersion term, so can put a state that dispersion binds, as it does a large adsorbed molecule, far too high. This sort missed our check against the temperatures at which chlorosilanes and TiCl₄ begin to etch fluoride powders, which tests only an order. Over 17 cases, the energy of an atom's whole removal from one flat face in r²SCAN+rVV10 put 28 of 38 like pairs (74%) in the measured order, where the mark was 75% and chance gives 50%. Those cases rest on seven slabs, and no other ligand or sort of surface was tested. With two or more ligands on the atom, one search alone can miss a far lower form. "], "members": [{"member": "1", "note": "[surface] + HCOOH → [vacancy] + AlF₂(HCOO) + HF. Its own record lists a doubt.", "r²SCAN+rVV10": 4.5, "HSE06-D3(BJ)": 4.26, "rev-vdW-DF2": 3.75, "RPBE": 2.28, "ωB97M-V": 4.33}, {"member": "2", "note": "[surface] + 2 HCOOH → [vacancy] + AlF(HCOO)₂ + 2 HF. Its own record lists a doubt.", "r²SCAN+rVV10": 4.62, "HSE06-D3(BJ)": 4.39, "rev-vdW-DF2": 3.93, "RPBE": 2.56, "ωB97M-V": 4.45}, {"member": "3", "note": "[surface] + 3 HCOOH → [vacancy] + Al(HCOO)₃ + 3 HF. Its own record lists a doubt.", "r²SCAN+rVV10": 4.65, "HSE06-D3(BJ)": 4.45, "rev-vdW-DF2": 4.02, "RPBE": 2.83, "ωB97M-V": 4.48}], "agreement": {"margin": 0.03, "all methods but RPBE": {"on_each_member's_sign": {"agree": 3, "disagree": 0}, "on_each_pair's_order": {"agree": 2, "disagree": 0, "too_close_to_tell": 1}}, "all methods": {"on_each_member's_sign": {"agree": 3, "disagree": 0}, "on_each_pair's_order": {"agree": 2, "disagree": 0, "too_close_to_tell": 1}}, "HSE06-D3(BJ) against r²SCAN+rVV10": {"on_each_member's_sign": {"agree": 3, "disagree": 0}, "on_each_pair's_order": {"agree": 2, "disagree": 0, "too_close_to_tell": 1}, "mean_difference": -0.223, "mean_absolute_difference_as_percent_of_the_mean_size": 4.9, "mean_absolute_difference_in_changes_between_members_as_percent_of_their_mean_size": 26.7}, "rev-vdW-DF2 against r²SCAN+rVV10": {"on_each_member's_sign": {"agree": 3, "disagree": 0}, "on_each_pair's_order": {"agree": 2, "disagree": 0, "too_close_to_tell": 1}, "mean_difference": -0.69, "mean_absolute_difference_as_percent_of_the_mean_size": 15.0, "mean_absolute_difference_in_changes_between_members_as_percent_of_their_mean_size": 80.0}, "ωB97M-V against r²SCAN+rVV10": {"on_each_member's_sign": {"agree": 3, "disagree": 0}, "on_each_pair's_order": {"agree": 2, "disagree": 0, "too_close_to_tell": 1}, "mean_difference": -0.17, "mean_absolute_difference_as_percent_of_the_mean_size": 3.7, "mean_absolute_difference_in_changes_between_members_as_percent_of_their_mean_size": 0.0}, "RPBE against r²SCAN+rVV10": {"on_each_member's_sign": {"agree": 3, "disagree": 0}, "on_each_pair's_order": {"agree": 2, "disagree": 0, "too_close_to_tell": 1}, "mean_difference": -2.03, "mean_absolute_difference_as_percent_of_the_mean_size": 44.3, "mean_absolute_difference_in_changes_between_members_as_percent_of_their_mean_size": 266.7}}}]}